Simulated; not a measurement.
{"formula": "Zr2RhIrAs2", "space_group": "Pm", "property": "relaxed structure and formation energy", "method": {"name": "r²SCAN", "program": "dft", "known_error": "On compounds other than oxides and halides in our tests, it missed measured formation enthalpies by 0.06 eV per atom and volumes by 1.6% on average. Its competing phases and elements may have used any of our builds. Put on one zero, their energies agreed within 0.13 meV per atom in nine of ten, but about one magnetic run in fifty ended in another state."}, "notes": ["A learned potential took the relaxation's first steps, and DFT finished it. No distortion of lower symmetry was looked for, except any that an order of spins or orbitals brings, so the crystal may be unstable against one.", "The values with spin–orbit coupling rest on a further run, with no atom moved. All the others leave it out.", "The hull is built from a list of measured and predicted phases of these elements, in the same method. Most of those were relaxed by a learned potential and then loosely by DFT, which in a few left the potential's cell as it was.", "In our tests the cohesive energies of 22 transition metals missed by 0.4 eV per atom on average, and a compound carries its elements' errors in proportion.", "A label such as Zr1 counts that element's sites, in the structure's order.", "Our list of phases has no other structure of this formula, so none was compared.", "The gap in r²SCAN is typically 20 to 30% too narrow, by our tests.", "With spin–orbit coupling a gap in r²SCAN is usually too narrow, so it needn't be nearer the real one than the gap without."], "caution": "Some of these results are doubtful; see the notes after them.", "values": {"formation_energy_eV_per_atom": -1.11, "energy_above_hull_meV_per_atom": 4, "cohesive_energy_eV_per_atom": 6.06, "band_gap_eV": 1.13, "gap_is_direct": true, "least_direct_gap_eV": 1.13, "density_g_per_cm3": 9.19, "volume_Å3_per_atom": 18.9, "magnetic_order": "none", "formation_energy_with_spin_orbit_eV_per_atom": -1.103, "band_gap_with_spin_orbit_eV": 1.01, "least_direct_gap_with_spin_orbit_eV": 1.01, "dimensions_of_bonding": 3, "is_polar": true, "nearest_neighbours_Å": {"Rh–As": 2.62, "Zr–Rh": 2.63, "Ir–As": 2.64}, "neighbours": {"Zr1": "4 Rh at 2.63 Å and 6 As (3 at 3.04 and 3 at 3.05 Å)", "Zr2, Zr5 and Zr8": "2 Rh at 2.63 Å, 2 Ir at 2.65 to 2.66 Å and 6 As at 3.03 to 3.07 Å", "Zr3, Zr4 and Zr6": "1 Rh at 2.63 to 2.64 Å, 3 Ir at 2.65 Å and 6 As at 3.04 to 3.07 Å", "Zr7": "3 Rh at 2.63 Å, 1 Ir at 2.65 Å and 6 As (3 at 3.03, 1 at 3.05 and 2 at 3.06 Å)", "Rh1, Rh2, Rh3 and Rh4": "4 Zr at 2.63 to 2.64 Å and 4 As at 2.62 to 2.65 Å [RhAs₄ tetrahedron]", "Ir1, Ir2, Ir3 and Ir4": "4 As at 2.64 to 2.66 Å and 4 Zr at 2.65 to 2.66 Å [IrAs₄ tetrahedron]", "As1": "3 Ir at 2.64 Å, 1 Rh at 2.65 Å and 6 Zr (1 at 3.04, 2 at 3.05 and 3 at 3.06 Å)", "As2, As5 and As8": "3 Rh at 2.62 to 2.65 Å, 1 Ir at 2.64 to 2.66 Å and 6 Zr at 3.03 to 3.05 Å", "As3, As4 and As6": "2 Rh at 2.62 to 2.65 Å, 2 Ir at 2.64 to 2.65 Å and 6 Zr at 3.03 to 3.07 Å", "As7": "4 Ir at 2.64 Å and 6 Zr (4 at 3.06 and 2 at 3.07 Å)"}, "lowest_mixture_of_other_formulas": [{"formula": "ZrIrAs", "space_group": "F-43m", "share_of_atoms": 0.5, "formation_energy_eV_per_atom": -1.063, "structure_is_from": "the Materials Project"}, {"formula": "ZrRhAs", "space_group": "Pnma", "share_of_atoms": 0.5, "formation_energy_eV_per_atom": -1.164, "structure_is_by_analogy": true}], "energy_above_that_mixture_meV_per_atom": 4}, "structure": {"cell": {"a": 7.468, "b": 4.313, "c": 14.3, "beta": 100.03}, "sites": [["Zr", "1a", 0, 0, 0], ["Zr", "1a", 0.2475, 0, 0.7498], ["Zr", "1a", 0.4979, 0, 0.5009], ["Zr", "1a", 0.7495, 0, 0.2485], ["Zr", "1b", 0.0027, 0.5, 0.5012], ["Zr", "1b", 0.2492, 0.5, 0.2484], ["Zr", "1b", 0.5002, 0.5, 0.0013], ["Zr", "1b", 0.7527, 0.5, 0.7514], ["Rh", "1a", 0.1869, 0, 0.5631], ["Rh", "1a", 0.6877, 0, 0.0613], ["Rh", "1a", 0.9374, 0, 0.8135], ["Rh", "1b", 0.1863, 0.5, 0.0615], ["Ir", "1a", 0.4378, 0, 0.3129], ["Ir", "1b", 0.438, 0.5, 0.8133], ["Ir", "1b", 0.6883, 0.5, 0.5629], ["Ir", "1b", 0.9373, 0.5, 0.3132], ["As", "1a", 0.1249, 0, 0.375], ["As", "1a", 0.3746, 0, 0.1244], ["As", "1a", 0.6247, 0, 0.8753], ["As", "1a", 0.8749, 0, 0.6256], ["As", "1b", 0.1252, 0.5, 0.8753], ["As", "1b", 0.3755, 0.5, 0.6259], ["As", "1b", 0.6251, 0.5, 0.3753], ["As", "1b", 0.8748, 0.5, 0.1244]], "relaxed_in": "r²SCAN", "before_relaxation": {"source": "a calculated one from the Open Quantum Materials Database", "space_group": "Pm", "cell": {"a": 7.515, "b": 4.339, "c": 14.388, "beta": 100.03}, "sites": [["Zr", "1a", 0, 0, 0], ["Zr", "1a", 0.2478, 0, 0.7498], ["Zr", "1a", 0.4981, 0, 0.5008], ["Zr", "1a", 0.7496, 0, 0.2486], ["Zr", "1b", 0.0022, 0.5, 0.501], ["Zr", "1b", 0.2492, 0.5, 0.2486], ["Zr", "1b", 0.5001, 0.5, 0.0011], ["Zr", "1b", 0.7522, 0.5, 0.7511], ["Rh", "1a", 0.1868, 0, 0.5629], ["Rh", "1a", 0.6877, 0, 0.0614], ["Rh", "1a", 0.9373, 0, 0.8134], ["Rh", "1b", 0.1863, 0.5, 0.0616], ["Ir", "1a", 0.4377, 0, 0.3128], ["Ir", "1b", 0.4379, 0.5, 0.8132], ["Ir", "1b", 0.6881, 0.5, 0.5627], ["Ir", "1b", 0.9372, 0.5, 0.3131], ["As", "1a", 0.1248, 0, 0.375], ["As", "1a", 0.3746, 0, 0.1246], ["As", "1a", 0.6248, 0, 0.8752], ["As", "1a", 0.8749, 0, 0.6254], ["As", "1b", 0.1249, 0.5, 0.8752], ["As", "1b", 0.375, 0.5, 0.6256], ["As", "1b", 0.6248, 0.5, 0.3752], ["As", "1b", 0.8747, 0.5, 0.1245]]}}, "notes_on_the_results": {"notes": ["Through its 6 As, each Zr shares faces with 1 to 4 Rh and 0 to 3 Ir, edges with 12 Zr, and corners with 6 Zr (Zr–As–Zr 179 to 180°), 2 to 8 Rh and 4 to 10 Ir. Through its 4 As, each Rh shares faces with 4 Zr, and corners with 12 Zr, 3 to 8 Rh (Rh–As–Rh 109 to 110°) and 4 to 9 Ir. Through its 4 As, each Ir shares faces with 4 Zr, and corners with 12 Zr, 4 to 9 Rh and 3 to 8 Ir (Ir–As–Ir 109 to 110°).", "The formation energy is relative to ω-Zr (lower in r²SCAN than its usual form), fcc Rh, fcc Ir and black As (not its usual form).", "No moments survive from a start with parallel spins.", "The band gap is direct, at Γ.", "Its band edges weren't searched for again with spin–orbit coupling, so its gap with that may be too wide."]}, "run_times": {"relaxation_and_ground_state": ["The learned potential PET-MAD, first guess at the structure, which DFT may not use (24 atoms): 9 s on 4 vCPUs (AMD EPYC).", "r²SCAN single point, 2 runs (24 atoms): 27 s (24 k-points, spin-polarised) and 30 s (100 k-points) on 16 vCPUs (Intel Xeon).", "r²SCAN single point (24 atoms, 18 k-points): 23 s on 4 vCPUs (Intel Xeon).", "r²SCAN relaxation (24 atoms, 24 k-points, 5 steps): 28 s on 16 vCPUs (Intel Xeon).", "r²SCAN single point with band energies (24 atoms, 24 k-points, bands at 72 k-points): 34 s on 16 vCPUs (Intel Xeon).", "r²SCAN single point with band energies (24 atoms, 24 k-points, bands at 5 k-points): 42 s on 4 vCPUs (Intel Xeon).", "r²SCAN+SOC single point with band energies (24 atoms, 18 k-points, bands at 13 k-points): 81 s on 16 vCPUs (Intel Xeon).", "Together these used 58 vCPU-minutes."]}}